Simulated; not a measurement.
{"formula": "NaCdScF6", "space_group": "P4_2nm", "property": "spin–orbit splittings at the band edges", "method": {"name": "r²SCAN with spin–orbit coupling", "program": "dft", "known_error": "In our tests on 11 semiconductors with no atom heavier than tellurium, r²SCAN's split-off energies were typically 5% under the measured ones (in Carrier and Wei, arXiv:cond-mat/0403409), while its gaps are usually too narrow, and its spin splittings have had only one test against measurement (Sakano et al., arXiv:1205.3005)."}, "notes": ["The bands, and so the gap, were made self-consistent with spin–orbit coupling, with no atom moved.", "The remaining notes are on the crystal's structure and ground state.", "The gap of a halide in r²SCAN is typically 25 to 35% too narrow, by our tests."], "structure": {"cell": {"a": 5.025, "c": 10.109}, "sites": [["Na", "2a", 0, 0, 0], ["Cd", "2a", 0, 0, 0.3309], ["Sc", "2a", 0, 0, 0.6656], ["F", "4c", 0.185, 0.185, 0.5128], ["F", "4c", 0.1902, 0.1902, 0.8146], ["F", "4c", 0.2154, 0.2154, 0.1697]], "relaxed_in": "r²SCAN", "starting_structure": "a calculated one from the Alexandria database"}, "values": {"r²SCAN_gap_without_the_coupling_eV": 6.09, "r²SCAN_gap_with_the_coupling_eV": 6.08, "valence_top_at": "R", "conduction_bottom_at": "Γ", "valence_spin_splitting_meV": 0, "valence_spin_splitting_coefficient_α_eV_Å": "under 0.05", "conduction_spin_splitting_meV": 0, "conduction_spin_splitting_coefficient_α_eV_Å": "under 0.05"}, "ground_state": {"method": "r²SCAN", "program": "dft", "energy_above_hull_meV_per_atom": 20, "magnetic_order": "none"}, "notes_on_the_results": {"notes": ["Without the coupling, neither edge is a threefold level that lies clear of the other bands, so no split-off energy is given.", "Spins at the valence edge: the band's two branches lie within 1 meV of each other. Near R they have no splitting that is linear in k, or one with a coefficient under 0.05 eV Å. The fit gives about 0.045, which is too small to be resolved here.", "Spins at the conduction edge: the band's two branches lie within 1 meV of each other. Near Γ they have no splitting that is linear in k, or one with a coefficient under 0.05 eV Å."]}, "run_times": {"this_property": ["r²SCAN+SOC single point with band energies (18 atoms, 75 k-points, with a search for the band edges over many further k-points): 56 s on 16 vCPUs (Intel Xeon)."]}}